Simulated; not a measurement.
{"formula": "BaGe2O5", "space_group": "Cmce", "property": "effective masses", "method": {"name": "r²SCAN without spin–orbit coupling or phonons, as the bare bands' conductivity masses, averaged over each edge's carriers at 300 K", "program": "The DFT code and BoltzTraP2 26.3.1", "known_error": "In our tests against HSE06 with spin–orbit coupling, r²SCAN's mean masses were 8% off for the electrons of 12 semiconductors and 13% off for the holes of nine, which were mostly too light."}, "notes": ["A carrier's mass is the harmonic mean over directions.", "The distance to the next band is the least at one k-point, among the states within 0.1 eV of the edge.", "The remaining notes are on the crystal's structure and ground state.", "The measured crystal that matches it was made under high pressure, and may be only metastable at normal pressure.", "The gap in r²SCAN is typically 20 to 30% too narrow, by our tests."], "values": {"electron_mass_mₑ": 0.33, "electron_masses_by_direction_mₑ": {"along b": 0.28, "along a": 0.29, "along c": 0.47}, "electron_density_of_states_mass_mₑ": 0.33, "effective_density_of_conduction_states_at_300_K_per_cm3": 4.8e+18, "conduction_bottom_at": "Γ", "distance_to_the_next_conduction_band_eV": 0.54, "hole_mass_mₑ": 2.6, "hole_masses_by_direction_mₑ": {"along a": 0.98, "along b": 8.9, "along c": 28}, "hole_density_of_states_mass_mₑ": 4.6, "effective_density_of_valence_states_at_300_K_per_cm3": 2.4e+20, "valence_top_at": "Γ", "distance_to_the_next_valence_band_eV": 0.0}, "structure": {"cell": {"a": 5.546, "b": 9.874, "c": 14.358}, "sites": [["Ba", "8f", 0, 0.1627, 0.0807], ["Ge", "8f", 0, -0.0043, 0.3591], ["Ge", "8f", 0, 0.1723, 0.8176], ["O", "8e", 0.25, 0.2535, 0.25], ["O", "8f", 0, -0.0057, 0.2386], ["O", "8f", 0, 0.1674, 0.3989], ["O", "16g", 0.2437, 0.0905, 0.9063]], "relaxed_in": "r²SCAN", "starting_structure": "a measured one from the Crystallography Open Database"}, "ground_state": {"method": "r²SCAN", "program": "dft", "energy_above_hull_meV_per_atom": 29, "magnetic_order": "none"}, "run_times": {"this_property": ["r²SCAN single point with band energies, 6 runs (32 atoms, 32 k-points): from 11 s (bands at 47 k-points) to 1.8 min (bands at 320 k-points) on 16 vCPUs (AMD EPYC), summing to 5.0 min.", "BoltzTraP2, band interpolation and Boltzmann transport (32 atoms, 10 bands, 254 irreducible k-points): 19 s on 4 vCPUs (AMD EPYC).", "Together these used 82 vCPU-minutes."]}}